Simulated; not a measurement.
{"reaction": "As(OH) → As + OH", "what": "Loss of OH from hydroxoarsenic as a radical, in the gas", "ligands": {"OH": "hydroxo"}, "about": "Each species is calculated as one uncharged molecule in vacuum, in its lowest form found, whatever its form in a real solid, liquid or vapour. Molecules are chosen to fill series, and some have never been made.", "series": ["Loss of OH from M(OH) as a radical, in the gas", "Loss of X from AsX as a radical, in the gas", "Loss of OH from As(OH)ₙ as a radical, in the gas"], "method": {"program": "The DFT code, in Gaussian basis sets, with all electrons and scalar relativity (X2C).", "structures": "Shapes, conformers and spins were searched with the learned potential OrbMol-v2. The lowest few of each spin were then relaxed in PBE0-D3(BJ), which also gave the harmonic vibrations. That used x2c-TZVPPall on C and H, and the energies' basis on other atoms.", "energies": "Single points on those structures, each with a search for lower electronic states, in x2c-TZVPPall (quadruple zeta from K on) with added diffuse functions, and with no counterpoise correction. Open shells are unrestricted, and so is a singlet where that lowers it. Each species has the spin that is lowest in ωB97M-V, which is the main method. ωB97M(2) is a double hybrid.", "CCSD(T)": "On restricted Hartree–Fock orbitals, in x2c-TZVPPall, plus MP2's change on going to x2c-QZVPPall with added diffuse functions. Hf to Hg instead have cc-pwCVTZ-PP and cc-pwCVQZ-PP, with core potentials. The valence is correlated, with any shells just under it, and the rest is frozen. It isn't extrapolated to a complete basis.", "thermal_terms": "An ideal gas at 1 bar, of rigid rotors with PBE0-D3(BJ)'s unscaled harmonic vibrations. The entropy of modes under about 100 cm⁻¹ is damped by Grimme's formula. Only one conformer counts, so entropies and free energies of floppy molecules are rough. All the methods share these terms, and the spin–orbit shift.", "charges_and_bond_orders": "Intrinsic charges and spin populations come from the DFT code's own form of intrinsic atomic orbitals, and bond orders are Wiberg–Mayer indices in similar orbitals.", "spin_orbit_coupling": "Only degenerate radicals' first-order lowering is counted, from their PBE0 orbitals, or for a free atom from the DFT code's built-in PBE atom."}, "check_against_measurements": "This reaction counts as unchecked, as the check had too few cases like it. On 36 measured main-group bond enthalpies (nearly all to H, halogens or alkyls, and none of them to Ga or In), ωB97M-V is off by a mean of 10 kJ/mol (3.1%), and passes the marks that were set beforehand.", "check_of_the_search": "Of 139 random reactions that were searched again, with 2.5 times the effort and other random starts, 0 of 263 species and 2 of 32 saddles came out over 4 kJ/mol lower. The largest fall in a barrier was 41 kJ/mol (13%). The reaction enthalpies moved by a mean of 0.1 kJ/mol (0.04%). That leaves out 1 whose repeat hadn't ended.", "products_less_reactants": {"enthalpy_at_298_K_kJ_per_mol": {"ωB97M-V": 316.4, "PBE0-D3(BJ)": 313.9, "r²SCAN-D4": 318.3, "ωB97M(2)": 317.2, "CCSD(T)": 301.8}, "agreement": "The 5 values agree on its sign. They span 17 kJ/mol, or 5% of ωB97M-V's.", "its_parts_kJ_per_mol": {"ωB97M-V electronic energy": 322.3, "spin–orbit shift": -0.8, "PBE0-D3(BJ) zero-point energy": -10.1, "heating to 298 K": 5.1}, "PBE0-D3(BJ)_entropy_at_298_K_J_per_mol_K": 102, "ωB97M-V_Gibbs_energy_at_1_bar_kJ_per_mol": {"298 K": 286, "500 K": 265, "700 K": 243}, "D3(BJ)_dispersion's_part_of_PBE0's_value_kJ_per_mol": 2.2}, "the_broken_bond_in_PBE0-D3(BJ)": {"ligand": "OH", "distances_Å": {"As–O": 1.782}, "bond_order": 1.03, "relaxed_force_constant_N_per_m": 373, "ligand's_intrinsic_charge_e": -0.36, "ligand's_Bader_charge_e": -0.57, "electronic_energy_to_part_the_unrelaxed_fragments_kJ_per_mol": 319, "their_relaxation_afterwards_kJ_per_mol": {"the rest": 0, "the ligand": 0}}, "ceilings_on_the_rate": {"method": "A rough ceiling, as no path was searched: the equilibrium constant, times the rate at which the two products would rejoin if every collision of hard spheres 5 Å across did so, and at most kT/h. A barrier to rejoining, a change of spin or the need to line up makes the real rate lower, perhaps by powers of ten. It's the forward rate alone, in the high-pressure limit, so a small molecule at a reactor's pressure can be far slower, and a surface far faster. The rates aren't checked against measurements, and an error of 10 kJ/mol changes one 8-fold at 300 °C. The methods share their entropies, whose error can be tenfold too, and isn't in the spread.", "200 °C": {"log10_of_the_rate_per_s": {"ωB97M-V": -19.5, "PBE0-D3(BJ)": -19.2, "r²SCAN-D4": -19.7, "ωB97M(2)": -19.6, "CCSD(T)": -17.9}, "spread_across_methods_in_powers_of_ten": 1.8, "in_ωB97M-V": {"set_by": "the products' parting", "ΔH_kJ_per_mol": 318, "log10_of_the_prefactor_of_exp(−ΔH/RT)_per_s": 15.6}}, "300 °C": {"log10_of_the_rate_per_s": {"ωB97M-V": -13.4, "PBE0-D3(BJ)": -13.2, "r²SCAN-D4": -13.6, "ωB97M(2)": -13.5, "CCSD(T)": -12.1}, "spread_across_methods_in_powers_of_ten": 1.5, "in_ωB97M-V": {"set_by": "the products' parting", "ΔH_kJ_per_mol": 319, "log10_of_the_prefactor_of_exp(−ΔH/RT)_per_s": 15.6}}, "400 °C": {"log10_of_the_rate_per_s": {"ωB97M-V": -9.2, "PBE0-D3(BJ)": -9.0, "r²SCAN-D4": -9.3, "ωB97M(2)": -9.2, "CCSD(T)": -8.0}, "spread_across_methods_in_powers_of_ten": 1.3, "in_ωB97M-V": {"set_by": "the products' parting", "ΔH_kJ_per_mol": 319, "log10_of_the_prefactor_of_exp(−ΔH/RT)_per_s": 15.6}}}, "species": [{"species": "As(OH)", "name": "hydroxoarsenic", "formula": "HAsO", "spin": "triplet", "⟨S²⟩_in_ωB97M-V": 2.004, "spins_tried": ["singlet", "triplet"], "starts_relaxed": {"by the learned potential": 18, "by DFT, until clearly higher": 6}, "in_PBE0-D3(BJ)": {"bonds_to_the_centre": [{"ligand": "OH", "count": 1, "distances_Å": {"As–O": 1.782}, "bond_order": 1.03, "relaxed_force_constant_N_per_m": 373, "ligand's_intrinsic_charge_e": -0.36}], "centre's_charge_e": {"intrinsic": 0.36, "Bader": 0.57}, "centre's_intrinsic_spin_population": 1.86, "dipole_moment_D": 1.33, "highest_filled_level_eV": -6.06, "orbital_gap_eV": 3.55, "zero_point_energy_kJ_per_mol": 32.6, "entropy_at_298_K_J_per_mol_K": 255, "strongest_harmonic_infrared_bands_[cm⁻¹,km/mol]": [[690, 116], [894, 58], [3872, 110]], "atoms_Å": "As 0.000 0.000 0.000; O -0.796 0.272 -1.571; H -0.314 0.895 -2.120"}}, {"species": "As", "name": "arsenic atom", "formula": "As", "spin": "quartet", "⟨S²⟩_in_ωB97M-V": 3.751, "spins_tried": ["doublet", "quartet"], "electronic_energies_of_other_low_spins_over_this_one_kJ_per_mol": {"broken-symmetry doublet (a mixture of spins, with ⟨S²⟩ = 1.76 in ωB97M-V)": {"ωB97M-V": 64.2, "PBE0-D3(BJ)": 66.3, "r²SCAN-D4": 58.6, "ωB97M(2)": 74.6}}, "in_PBE0-D3(BJ)": {"centre's_intrinsic_spin_population": 3.0, "dipole_moment_D": 0.0, "highest_filled_level_eV": -7.09, "orbital_gap_eV": 4.52, "zero_point_energy_kJ_per_mol": 0.0, "entropy_at_298_K_J_per_mol_K": 174, "atoms_Å": "As 0.000 0.000 0.000"}}, {"species": "OH", "name": "hydroxyl radical", "formula": "HO", "smiles": "[OH]", "spin": "doublet", "⟨S²⟩_in_ωB97M-V": 0.753}], "run_times": ["search over shapes, conformers and spins, with the learned potential OrbMol-v2, 2 runs (2 to 3 atoms): 14 to 15 s each on 4 vCPUs (AMD EPYC, Intel Xeon).", "PBE0-D3(BJ) relaxations and vibrations, in the DFT code, 3 runs (1 to 3 atoms): 5 to 91 s each on 4 vCPUs (AMD EPYC).", "single points in four functionals, with PBE0's charges and bond orders, in the DFT code, 4 runs (1 to 3 atoms): 8 to 23 s each on 4 vCPUs (AMD EPYC).", "CCSD(T) in a triple-zeta basis, and MP2 in a quadruple-zeta one, in the DFT code, 3 runs (1 to 3 atoms): 3 to 11 s each on 4 vCPUs (AMD EPYC).", "PBE0-D3(BJ) single points of the two unrelaxed fragments, in the DFT code (1 atoms): 5 s on 4 vCPUs (AMD EPYC)."]}